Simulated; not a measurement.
{"formula": "Fr2NaAmF6", "space_group": "Fm-3m", "property": "refractive index and optical absorption", "method": {"name": "r²SCAN by independent particles, moved to HSE06's gap, without excitons, local fields, phonons or spin–orbit coupling", "program": "dft", "known_error": "We have no test on magnets, and in our tests on 54 other crystals with direct gaps over 1.2 eV, it missed the refractive index measured below the gap by 3% on average."}, "notes": ["Spin–orbit coupling, which is left out, splits a partly filled f shell, and may change the gap and this spectrum markedly.", "The onsets share the error of HSE06's gap. We have no test on such magnets, and in our tests on four magnetic dioxides of actinides HSE06 missed the measured gap by 0.3 eV on average.", "The remaining notes are on the crystal's structure and ground state.", "Nearly all the compounds of Am and Fr from which the hull is built are copies of like elements' compounds, so a missing competing phase is likelier than usual.", "A partly filled 5f shell has several states in r²SCAN, and a calculation can end in one that is up to 0.1 eV per atom above the lowest, with another gap and another ranking of the magnetic orders. In our tests against measurement, r²SCAN bound trivalent americium too weakly, by about 0.8 eV for each Am atom, and tetravalent by 0.4. So it can make americium divalent where it really isn't.", "The ground state's moments on americium are the spins alone, without the orbital moments that spin–orbit coupling brings. In trivalent americium, the usual kind, the orbital moment cancels the spin, so americium may really have no moment.", "r²SCAN puts the filled 5f levels of americium too high and the empty ones too low, so the real gap may be much wider than r²SCAN's, as it was by 1.5 to 2 eV in our tests of three dioxides.", "With spin–orbit coupling a gap in r²SCAN is usually too narrow, so it needn't be nearer the real one than the gap without.", "r²SCAN can choose the wrong magnetic order, or give one to a crystal that really has none."], "caution": "Some of these results are doubtful; see the notes after them.", "values": {"refractive_index_at_long_wavelengths": 1.53, "electronic_permittivity": 2.35, "refractive_index_at_589_nm": 1.54, "abbe_number": 88, "onset_of_direct_absorption_at_1_per_μm_eV": 3.7, "onset_above_band_gap_eV": 0.06, "onset_of_direct_absorption_at_10_per_μm_eV": 7.7, "direct_absorption_at_589_nm_per_μm": 0, "efficiency_of_an_ideal_solar_cell_0.5_μm_thick_by_direct_absorption_percent": 0.2}, "structure": {"cell": {"a": 9.269}, "sites": [["Fr", "8c", 0.25, 0.25, 0.25], ["Na", "4a", 0, 0, 0], ["Am", "4b", 0.5, 0.5, 0.5], ["F", "24e", 0.2536, 0, 0]], "relaxed_in": "r²SCAN", "starting_structure": "a guess, made by putting other elements into another crystal's structure, with its cell estimated from like compounds, by learned potentials and a fit to DFT's volumes"}, "ground_state": {"method": "r²SCAN", "program": "dft", "energy_above_hull_meV_per_atom": 5, "magnetic_order": "ferromagnetic", "kind_of_order_is_decided_in_this_method": false}, "notes_on_the_results": {"notes": ["Every transition is moved up by 2.80 eV, which makes the least direct gap 3.65 eV, as in HSE06. That is also its band gap, to within 0.02 eV.", "The transition across r²SCAN's least direct gap, at L, is forbidden or nearly so: its Kane energy 2|p|²/m is under 0.01 eV. No transition at that point up to 3.0 eV higher has a mean Kane energy of 1 eV.", "Some polarisation reaches 1 per μm at 3.68 eV, but from 3.76 to 7.60 eV none does, and only at 7.61 eV do they all. In between, the strongest absorption falls back to 0.00 per μm, at 3.90 eV.", "Up to 11 eV, the mean ε₂, smoothed by 0.1 eV, has peaks of 0.81 at 7.8 eV, 1.1 at 8.3 eV and 0.59 at 9.0 eV.", "The shift exceeds the gap that it corrects, so the strength of the absorption near the edge is uncertain. Where that absorption is strong, the index is uncertain too, even at long wavelengths. In a magnet one shift for all transitions is crude, and those within an ion's own shell, which colour many such crystals, are missing. Its magnetic order, with its orbitals, has less symmetry than the given structure, and so adds to any difference between polarisations. Domains, or warmth, would average that part out. With Am, spin–orbit coupling could lower the edge by anything from almost nothing to about 1.2 eV, and no value from this spectrum is corrected for that. If p, d or f levels of Am form a band edge, spin–orbit coupling mixes them, which can brighten a weak or forbidden transition, though not one that parity forbids, and can shrink the spread between polarisations. r²SCAN misplaces the f levels of Am, so the transitions from or to them are unreliable.", "A weaker band lies below the main absorption, and the onset at 1 per μm may be either's.", "The remaining notes are on the crystal's structure and ground state.", "The magnetic order is undecided, since the lowest states are too close to rank with confidence.", "A distortion to a lower symmetry strains the crystal by up to 0.9% and shifts atoms by up to 0.04 Å, which is averaged out in the structure that is given."]}, "run_times": {"this_property": ["HSE06 single point with band energies, 2 runs (10 atoms, 50 k-points, bands at 2 k-points, spin-polarised): 1.8 to 5.6 min each on 16 vCPUs.", "PBEsol+U single point, 2 runs (10 atoms, 16 k-points, spin-polarised): 10 to 15 s each on 4 vCPUs (Intel Xeon).", "PBEsol+U search for the lowest filling of the orbitals (10 atoms, 16 k-points, spin-polarised, light settings): 38 s on 4 vCPUs (Intel Xeon).", "r²SCAN single point with independent-particle optics, 2 runs (10 atoms, 6×6×6 k-mesh, spin-polarised): 2.4 min (1 k-point for the optics, 27 empty bands) and 20 min (51 empty bands, k·p interpolation between the k-points) on 4 vCPUs (Intel Xeon).", "Together these used 3.5 vCPU-hours."]}}